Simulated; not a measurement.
{"what": "The passage of one Ag atom through monolayer 1H-MoS₂ with no defect.", "series": ["Metals through monolayer 1H-MoS₂ with no defect (the metal changes)", "Ag through monolayer 1H-MoS₂ with no defect, under biaxial tension (the strain changes)", "Ag through openings in monolayer 1H-MoS₂ (the opening changes)", "Ag through sheets with no defect (the sheet changes)"], "method": "Plane-wave PAW DFT in our DFT code, with a smooth cutoff about 450 eV, Gaussian smearing of 0.01 eV, a dipole correction and a search for lower electronic states at each minimum and top. Structures, and every value that names no other method, are from r²SCAN+rVV10 on Γ alone, at its own lattice constant. The values of HSE06+rVV10, rev-vdW-DF2, RPBE are single points at those structures, and not their own minima or saddles. HSE06's rVV10 has our DFT code's own fitted damping. RPBE has no dispersion. Each value under energies includes the change that r²SCAN+rVV10 gave on a Γ-centred 3×3 k-mesh. The periodic cell is neutral, with one guest, and the sheet free-standing, with no substrate, metal film or field. Energies are static, with no zero-point or thermal terms, and with collinear spin and no spin–orbit coupling.", "search": "The learned potential PET-MAD-S 1.6 proposed the structures: it dropped the atom on up to ten spots of each face (or of one, where they're alike) and put it at 16 random places in the sheet, all within 2.4 Å of the cell's middle, and relaxed 14 ways through, of which 2 had their minima relaxed in DFT. The minima and tops given here were then relaxed in r²SCAN+rVV10, with every atom free and the cell fixed, the tops by a climbing elastic band. The atom was also dropped on any of the usual sites that those lacked in r²SCAN+rVV10 itself. The path is the lowest over all those hops, which may be joined through copies by symmetry. Hops that looked far lower than the highest weren't climbed. No path was tried on which the atom stays behind in place of one of the sheet's, so a lower route may exist. The landings and the path were chosen on the coarser k-mesh. In choosing the deepest minimum, one more within 0.15 eV of the lowest was also compared on the finer one.", "lab_check": "The barriers are unchecked, as we found no measured one for a metal's passage through a known opening. Against related measurements, mostly on supported sheets or bulk crystals, r²SCAN+rVV10 missed two of our marks. Taking a top under the free atom's energy plus 0.3 eV as passable, it gave 4 of 5 reported outcomes (3 of them inferred with DFT's help), but not the only one that was blocked, Au at bilayer silica. For K on graphene it gave a binding 46% (0.46 eV) stronger, and a height just over 7% lower, than those on graphite, against marks of 25% and 7%. It met our marks on 6 bond lengths in graphene's holes (1.2% off on average; 4 are EXAFS fits of N-doped carbon powders) and on adatoms' sites and magnetism (5 of 6 right, but not Co's site).", "known_errors": "The search can miss a lower path or minimum. A second one, with other random starts and twice the effort, moved 5 of 58 random cases' barriers by over 0.1 eV: one down by 0.4 eV (53%), and four up by 8 to 14%. Another learned potential led DFT to a barrier over 0.1 eV lower in 2 of 27 (by 4 to 5%), and to such a deeper minimum in 1 of 28 (by 7% of its binding). Cells about twice as large moved 10 barriers by 0.05 eV on average (1.5% of their mean, but 45% of the smallest), and their binding energies by up to 7%, though the cases that depend most on the k-mesh weren't among them. In 4 cases VASP, on the same structures, differed by up to 0.02 eV in the barrier (at most 8%) and up to 0.13 eV in the binding energy (29% of that one).", "definitions": "A minimum counts if the guest has pulled none of the sheet's atoms from its place, or else only where no other was found. A landing is the lowest such one that an atom dropped from that side relaxed into, which can lie within the sheet, or at which the proposed paths stopped at over 2.1 Å from the middle on that side, if the way from there has the same top. A barrier is the path's top over that landing, so it leaves out the energy to get away again afterwards. The binding energy is the free atom's and the empty sheet's, less that of the deepest minimum that counts, which needn't lie on the path. A height is over the sheet's middle plane, as that lies about the atom. The solid metal is fcc Ag.", "empty_sheet": {"cell": "Mo27S54", "unstrained_lattice_constant_A": 3.172, "faces_are_alike": true, "widest_straight_channel_radius_to_the_nuclei_A": 1.83, "cell_moment_muB": {"r²SCAN+rVV10": 0.0, "HSE06+rVV10": 0.0, "rev-vdW-DF2": 0.0, "RPBE": 0.0}, "highest_filled_and_lowest_empty_level_from_the_upper_vacuum_eV": {"r²SCAN+rVV10": [-6.17, -4.39], "HSE06+rVV10": [-6.45, -4.27]}}, "free_atom_moment_muB": {"r²SCAN+rVV10": 1.0, "HSE06+rVV10": 1.0, "rev-vdW-DF2": 1.0, "RPBE": 1.0}, "energies": {"barrier_from_above_eV": {"r²SCAN+rVV10": 6.35, "HSE06+rVV10": 6.03, "rev-vdW-DF2": 6.41, "RPBE": 7.0}, "binding_energy_eV": {"r²SCAN+rVV10": 0.87, "HSE06+rVV10": 0.72, "rev-vdW-DF2": 0.71, "RPBE": 0.16}, "top_over_the_free_atom_eV": {"r²SCAN+rVV10": 5.48, "HSE06+rVV10": 5.31, "rev-vdW-DF2": 5.7, "RPBE": 6.85}, "deepest_minimum_over_the_solid_metal_eV": {"r²SCAN+rVV10": 2.3}, "top_over_the_solid_metal_eV": {"r²SCAN+rVV10": 8.64}}, "agreement": {"barrier_from_above": "The 4 functionals span 0.97 eV (15% of r²SCAN+rVV10's value), and agree on the sign.", "binding_energy": "The 4 functionals span 0.71 eV (82% of r²SCAN+rVV10's value), and agree on the sign.", "top_over_the_free_atom": "The 4 functionals span 1.54 eV (28% of r²SCAN+rVV10's value), and agree on the sign."}, "rates": {"about": "log₁₀ of the passages a second of an atom at the upper landing, by Arrhenius's law with an assumed, and not calculated, attempt frequency of 10¹³ per second. It leaves out getting away on the far side, and the atom's leaving by easier ways.", "at_100_C": {"r²SCAN+rVV10": -72.8, "HSE06+rVV10": -68.4, "rev-vdW-DF2": -73.6, "RPBE": -81.5, "spread_in_decades": 13.1}, "at_400_C": {"r²SCAN+rVV10": -34.5, "HSE06+rVV10": -32.1, "rev-vdW-DF2": -35.0, "RPBE": -39.4, "spread_in_decades": 7.3}}, "landing_from_above": {"height_A": 3.57, "nearest_neighbours_A": {"S": [2.71, 2.71, 2.72]}, "guest_hirshfeld_moment_muB": 0.41, "guest_bader_charge_e": 0.29, "largest_move_of_a_sheet_atom_A": 0.02, "cell_moment_muB": {"r²SCAN+rVV10": 1.0, "HSE06+rVV10": 1.0, "rev-vdW-DF2": 1.0, "RPBE": 1.0}, "highest_filled_and_lowest_empty_level_from_the_upper_vacuum_eV": {"r²SCAN+rVV10": [-4.49, -4.21], "HSE06+rVV10": [-4.51, -4.06]}}, "top_of_the_path": {"height_A": -0.0, "nearest_neighbours_A": {"S": [2.37, 2.37, 2.69, 2.69], "Mo": [2.44, 2.59, 2.91, 2.92]}, "guest_hirshfeld_moment_muB": 0.05, "guest_bader_charge_e": 0.19, "sheet_bonds_opened": ["Mo–S from 2.40 to 4.30 Å", "Mo–S from 2.40 to 4.30 Å"], "sheet_bonds_made": ["Mo–S from 3.98 to 2.49 Å", "Mo–S from 3.98 to 2.49 Å"], "largest_move_of_a_sheet_atom_A": 1.58, "cell_moment_muB": {"r²SCAN+rVV10": 1.0, "HSE06+rVV10": 1.0, "rev-vdW-DF2": 1.0, "RPBE": 1.0}, "highest_filled_and_lowest_empty_level_from_the_upper_vacuum_eV": {"r²SCAN+rVV10": [-5.52, -5.06], "HSE06+rVV10": [-5.85, -4.94]}, "energy_of_bending_the_sheet_alone_eV": 7.63}, "path": {"about": "From above to below, in r²SCAN+rVV10, without the finer mesh. Energies count from the landing from above, and the images' include the smearing's entropy.", "steps": [{"minimum_eV": 0.0, "height_A": 3.57, "nearest_neighbours_A": {"S": [2.71, 2.71, 2.72]}}, {"hop": "climbed", "top_eV": 6.28, "images_height_A": [3.57, 3.53, 2.37, 1.08, -0.0, -1.09, -2.39, -3.53, -3.57], "images_eV": [0.0, 0.05, 2.22, 5.7, 6.28, 5.69, 2.23, 0.05, 0.0], "images_cell_moment_muB": [1.0, 1.0, 1.0, 1.0, 1.0, 1.0, 1.0, 1.0, 1.0]}, {"minimum_eV": 0.0, "height_A": -3.57, "nearest_neighbours_A": {"S": [2.71, 2.71, 2.72]}}], "higher_paths_tops_eV": [7.01]}, "structures": {"about": "Cartesian positions in Å, from r²SCAN+rVV10, of the guest and of 24 of the sheet's atoms about its way.", "cell": [[14.276, 8.242, 0.0], [-14.276, 8.242, 0.0], [0.0, 0.0, 17.0]], "empty": ["Mo 3.17 1.83 0.00", "Mo 0.00 1.83 0.00", "S 1.59 0.92 1.56", "S 1.59 0.92 -1.56", "S 0.00 3.66 1.56", "S 0.00 3.66 -1.56", "Mo -3.17 -3.66 0.00", "S -1.59 -4.58 1.56", "S -1.59 -4.58 -1.56", "Mo 0.00 -3.66 0.00", "S 1.59 -4.58 1.56", "S 1.59 -4.58 -1.56", "Mo -1.59 -0.92 0.00", "S 0.00 -1.83 1.56", "S 0.00 -1.83 -1.56", "Mo 1.59 -0.92 0.00", "S 3.17 -1.83 1.56", "S 3.17 -1.83 -1.56", "Mo -4.76 -0.92 0.00", "S -3.17 -1.83 1.56", "S -3.17 -1.83 -1.56", "Mo -3.17 1.83 0.00", "S -1.59 0.92 1.56", "S -1.59 0.92 -1.56"], "landing_from_above": ["Ag -0.01 0.00 3.58", "Mo 3.18 1.84 -0.01", "Mo 0.00 1.83 0.01", "S 1.58 0.91 1.58", "S 1.58 0.91 -1.55", "S 0.00 3.67 1.56", "S 0.00 3.66 -1.55", "Mo -3.17 -3.66 0.00", "S -1.59 -4.59 1.56", "S -1.58 -4.58 -1.56", "Mo 0.00 -3.67 -0.01", "S 1.59 -4.59 1.56", "S 1.59 -4.58 -1.56", "Mo -1.58 -0.91 0.01", "S 0.00 -1.83 1.58", "S 0.00 -1.83 -1.55", "Mo 1.58 -0.91 0.01", "S 3.18 -1.83 1.56", "S 3.17 -1.83 -1.55", "Mo -4.76 -0.91 0.00", "S -3.18 -1.83 1.56", "S -3.17 -1.83 -1.55", "Mo -3.18 1.84 -0.01", "S -1.58 0.91 1.58", "S -1.58 0.91 -1.55"], "top_of_the_path": ["Ag -0.67 -0.91 0.00", "Mo 3.19 1.80 0.00", "Mo 0.04 1.92 0.00", "S 1.63 0.86 1.52", "S 1.63 0.86 -1.52", "S 0.00 3.71 1.57", "S 0.00 3.71 -1.57", "Mo -3.24 -3.64 0.00", "S -1.54 -4.47 1.53", "S -1.54 -4.47 -1.53", "Mo 0.17 -3.69 0.00", "S 1.72 -4.65 1.55", "S 1.72 -4.65 -1.55", "Mo -3.01 -0.23 0.00", "S 0.49 -2.03 1.73", "S 0.49 -2.03 -1.73", "Mo 1.91 -1.05 0.00", "S 3.43 -1.92 1.59", "S 3.43 -1.92 -1.59", "Mo -5.23 -1.19 0.00", "S -3.51 -1.89 1.61", "S -3.51 -1.89 -1.61", "Mo -3.14 2.23 0.00", "S -1.64 1.06 1.56", "S -1.64 1.06 -1.56"]}, "run_times": ["relaxation with r²SCAN+rVV10 in our DFT code (3 atoms): 6 s on 8 vCPUs (AMD EPYC).", "starting structures, relaxed by the learned potential PET-MAD-S 1.6 (81 atoms): 48 s on 4 vCPUs (AMD EPYC).", "r²SCAN+rVV10 relaxations in our DFT code, with searches for lower electronic states, 6 runs (81 to 82 atoms): 88 to 155 s each on 16 vCPUs (AMD EPYC).", "a search for resting places and paths, by the learned potential PET-MAD-S 1.6 (82 atoms): 1,277 s on 8 vCPUs (AMD EPYC).", "r²SCAN+rVV10 climbing elastic band in our DFT code, with a search for lower electronic states at its top, 2 runs (82 atoms): 1,123 to 1,482 s each on 16 vCPUs (AMD EPYC).", "single points in our DFT code, with searches for lower electronic states, by r²SCAN+rVV10, rev-vdW-DF2, RPBE, 5 runs (1 to 82 atoms): 30 to 741 s each on 16 vCPUs (AMD EPYC, Intel Xeon).", "HSE06+rVV10 single point in our DFT code, started from r²SCAN+rVV10's, with searches for lower electronic states, 3 runs (81 to 82 atoms): 35 to 47 s each on one H200.", "single points in our DFT code, with searches for lower electronic states, by r²SCAN+rVV10 (81 atoms): 150 s on 16 vCPUs (AMD EPYC).", "HSE06+rVV10 single point in our DFT code, started from r²SCAN+rVV10's, with searches for lower electronic states (1 atoms): 14 s on one H100.", "r²SCAN+rVV10 relaxation of the solid metal in our DFT code (1 atoms): 7 s on 8 vCPUs (AMD EPYC)."]}